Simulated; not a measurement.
{"formula": "NaCrHfO4", "space_group": "Imma", "property": "Bader charges", "method": {"name": "r²SCAN+U (U = 1 eV on Cr), with Bader's analysis of the density", "program": "our DFT code", "known_error": "In our tests on over 100 crystals, our DFT code's and VASP's mean charges of an element differed by 0.01 e in the median, and by about 0.3 e at most, in perchlorates, where our DFT code's match a calculation with all the electrons."}, "notes": ["A Bader charge is not an oxidation state: in a salt it's usually smaller, and in an alloy it also counts how the atoms share the space.", "Our own script averages the atoms' charges, and gives any maximum of the density on a bond between two like atoms of a non-metal or metalloid to those atoms.", "The values leave out spin–orbit coupling.", "The remaining notes are on the crystal's structure and ground state.", "In our tests on oxides, the gap in r²SCAN with a U missed measured ones by 0.5 eV on average, and was about as often too wide as too narrow.", "r²SCAN+U can choose the wrong magnetic order, or give one to a crystal that really has none."], "structure": {"cell": {"a": 6.148, "b": 6.429, "c": 8.744}, "sites": [["Na", "4e", 0, 0.25, 0.6313], ["Cr", "4c", 0.25, 0.25, 0.25], ["Hf", "4a", 0, 0, 0], ["O", "8h", 0, 0.0447, 0.236], ["O", "8i", 0.2179, 0.25, 0.0165]], "relaxed_in": "r²SCAN+U (U = 1 eV on Cr)", "starting_structure": "a calculated one from the Alexandria database"}, "values": {"mean_charges_e": {"Na": 0.87, "Cr": 1.85, "Hf": 2.67, "O": -1.35}, "mean_basin_volumes_Å3": {"Na": 8.4, "Cr": 8.2, "Hf": 10.2, "O": 14.9}}, "ground_state": {"method": "r²SCAN+U", "program": "our DFT code", "energy_above_hull_meV_per_atom": 102, "magnetic_order": "antiferromagnetic"}, "run_times": {"this_property": ["Our DFT code, r²SCAN+U single point with Bader charges (28 atoms, 108 k-points, spin-polarised): 59 s on 16 vCPUs (Intel Xeon)."]}}